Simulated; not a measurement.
{"formula": "LiSrAl3N4", "space_group": "P-1", "property": "cell", "units": {"volume": "Å³ per atom", "a": "Å", "b": "Å", "c": "Å", "α": "degrees", "β": "degrees", "γ": "degrees"}, "notes": ["A calculated cell leaves out zero-point and thermal expansion, unless its method names them.", "The starting structure is a calculated one from the Materials Project, with 36 atoms in the primitive cell.", "A method without structure_from relaxed the crystal itself. Its time sums all of its runs on this crystal, with any search of magnetic orders. A method with structure_from starts from that ground state, whose runs its time leaves out, and so does one with relaxed_again_from, which then relaxes the crystal by its own method. Runs on elements and free atoms, which many crystals share, are mostly left out too. Machines differ, so like runs' times can differ severalfold. K-points are counted before symmetry."], "calculated": {"the local density approximation": [{"method": "LDA", "program": "our DFT code", "values": {"volume": 11.1, "a": 5.773, "b": 7.386, "c": 9.812, "α": 83.56, "β": 76.82, "γ": 79.57}, "vCPU_hours": 0.44, "longest_run": "Our DFT code, LDA single point with band energies (36 atoms, 30 k-points, bands at 118 k-points): 40 s on 16 vCPUs (Intel Xeon)"}], "GGAs": [{"method": "AM05", "program": "VASP 6.6.1", "values": {"volume": 11.47, "a": 5.836, "b": 7.472, "c": 9.92, "α": 83.57, "β": 76.81, "γ": 79.56}}, {"method": "BLYP", "program": "our DFT code", "values": {"volume": 11.99, "a": 5.926, "b": 7.581, "c": 10.049, "α": 83.84, "β": 76.92, "γ": 79.66}, "vCPU_hours": 0.31, "longest_run": "Our DFT code, BLYP relaxation (36 atoms, 24 k-points, 7 steps): 17 s on 16 vCPUs (AMD EPYC)"}, {"method": "PBE", "program": "VASP 6.6.1", "values": {"volume": 11.72, "a": 5.879, "b": 7.527, "c": 9.987, "α": 83.65, "β": 76.83, "γ": 79.59}}, {"method": "PBE", "program": "our DFT code", "values": {"volume": 11.73, "a": 5.879, "b": 7.527, "c": 9.988, "α": 83.64, "β": 76.83, "γ": 79.59}, "vCPU_hours": 0.57, "longest_run": "Our DFT code, PBE single point (36 atoms, 100 k-points): 55 s on 16 vCPUs (Intel Xeon)"}, {"method": "PBEsol", "program": "our DFT code", "values": {"volume": 11.43, "a": 5.829, "b": 7.462, "c": 9.909, "α": 83.56, "β": 76.81, "γ": 79.56}, "vCPU_hours": 0.47, "longest_run": "Our DFT code, PBEsol single point with band energies (36 atoms, 30 k-points, bands at 67 k-points): 28 s on 16 vCPUs (Intel Xeon)"}, {"method": "PBEsol", "program": "VASP 6.6.1", "values": {"volume": 11.45, "a": 5.832, "b": 7.465, "c": 9.912, "α": 83.57, "β": 76.81, "γ": 79.57}}, {"method": "revPBE", "program": "our DFT code", "values": {"volume": 11.96, "a": 5.917, "b": 7.577, "c": 10.049, "α": 83.68, "β": 76.84, "γ": 79.61}, "vCPU_hours": 0.47, "longest_run": "Our DFT code, revPBE single point with band energies (36 atoms, 24 k-points, bands at 113 k-points): 45 s on 16 vCPUs (Intel Xeon)"}, {"method": "RPBE", "program": "our DFT code", "values": {"volume": 12.02, "a": 5.928, "b": 7.592, "c": 10.068, "α": 83.69, "β": 76.84, "γ": 79.61}, "vCPU_hours": 0.59, "longest_run": "Our DFT code, RPBE single point with band energies (36 atoms, 24 k-points, bands at 113 k-points): 59 s on 16 vCPUs (Intel Xeon)"}], "GGAs with dispersion forces": [{"method": "BEEF-vdW", "program": "VASP 6.6.1", "values": {"volume": 11.76, "a": 5.886, "b": 7.532, "c": 9.995, "α": 83.69, "β": 76.85, "γ": 79.61}}, {"method": "optB86b-vdW", "program": "VASP 6.6.1", "values": {"volume": 11.56, "a": 5.852, "b": 7.488, "c": 9.942, "α": 83.6, "β": 76.83, "γ": 79.57}}, {"method": "optB88-vdW", "program": "VASP 6.6.1", "values": {"volume": 11.61, "a": 5.862, "b": 7.5, "c": 9.954, "α": 83.67, "β": 76.85, "γ": 79.6}}, {"method": "PBE+D3", "program": "our DFT code", "values": {"volume": 11.37, "a": 5.819, "b": 7.449, "c": 9.895, "α": 83.51, "β": 76.79, "γ": 79.55}, "vCPU_hours": 0.56, "longest_run": "Our DFT code, PBE+D3 single point with band energies (36 atoms, 30 k-points, bands at 67 k-points): 38 s on 16 vCPUs (Intel Xeon)"}, {"method": "rev-vdW-DF2", "program": "VASP 6.6.1", "values": {"volume": 11.57, "a": 5.854, "b": 7.489, "c": 9.944, "α": 83.62, "β": 76.84, "γ": 79.58}}, {"method": "revPBE+D3", "program": "our DFT code", "values": {"volume": 11.26, "a": 5.799, "b": 7.425, "c": 9.867, "α": 83.43, "β": 76.76, "γ": 79.53}, "vCPU_hours": 0.39, "longest_run": "Our DFT code, revPBE+D3 single point (36 atoms, 108 k-points): 19 s on 16 vCPUs (AMD EPYC)"}, {"method": "rVV10", "program": "VASP 6.6.1", "values": {"volume": 11.82, "a": 5.897, "b": 7.543, "c": 10.009, "α": 83.73, "β": 76.88, "γ": 79.62}}, {"method": "vdW-DF-cx", "program": "VASP 6.6.1", "values": {"volume": 11.53, "a": 5.846, "b": 7.483, "c": 9.936, "α": 83.57, "β": 76.81, "γ": 79.56}}, {"method": "vdW-DF2", "program": "VASP 6.6.1", "values": {"volume": 12.11, "a": 5.949, "b": 7.605, "c": 10.082, "α": 83.88, "β": 76.94, "γ": 79.67}}, {"method": "vdW-DF3-opt2", "program": "VASP 6.6.1", "values": {"volume": 11.51, "a": 5.845, "b": 7.478, "c": 9.929, "α": 83.61, "β": 76.84, "γ": 79.58}}], "meta-GGAs": [{"method": "LAK", "program": "VASP 6.6.1", "values": {"volume": 11.61, "a": 5.863, "b": 7.5, "c": 9.948, "α": 83.73, "β": 76.86, "γ": 79.62}}, {"method": "MS2", "program": "VASP 6.6.1", "values": {"volume": 11.4, "a": 5.824, "b": 7.455, "c": 9.9, "α": 83.55, "β": 76.8, "γ": 79.57}}, {"method": "r²SCAN", "program": "our DFT code", "values": {"volume": 11.48, "a": 5.838, "b": 7.473, "c": 9.917, "α": 83.63, "β": 76.83, "γ": 79.59}, "vCPU_hours": 0.46, "H100_GPU_hours": 0.00099, "longest_run": "Our DFT code, r²SCAN single point with band energies (36 atoms, 30 k-points, bands at 118 k-points): 2.0 min on 4 vCPUs (Intel Xeon Platinum 8488C)"}, {"method": "r²SCAN", "program": "VASP 6.6.1", "values": {"volume": 11.47, "a": 5.835, "b": 7.471, "c": 9.914, "α": 83.62, "β": 76.82, "γ": 79.59}}, {"method": "r²SCAN", "program": "ABINIT 10.8.3", "values": {"volume": 11.48, "a": 5.837, "b": 7.473, "c": 9.913, "α": 83.69, "β": 76.84, "γ": 79.61}}, {"method": "r²SCAN+D3", "program": "our DFT code", "values": {"volume": 11.32, "a": 5.811, "b": 7.439, "c": 9.876, "α": 83.57, "β": 76.81, "γ": 79.57}, "vCPU_hours": 0.43, "longest_run": "Our DFT code, r²SCAN+D3 single point (36 atoms, 24 k-points, spin-polarised): 19 s on 16 vCPUs (Intel Xeon)"}, {"method": "r²SCAN+D4", "program": "our DFT code", "values": {"volume": 11.38, "a": 5.82, "b": 7.45, "c": 9.89, "α": 83.6, "β": 76.82, "γ": 79.58}, "vCPU_hours": 0.35, "longest_run": "Our DFT code, r²SCAN+D4 relaxation (36 atoms, 24 k-points, 5 steps): 16 s on 16 vCPUs (Intel Xeon)"}, {"method": "r²SCAN+rVV10", "program": "our DFT code", "values": {"volume": 11.41, "a": 5.825, "b": 7.457, "c": 9.899, "α": 83.59, "β": 76.82, "γ": 79.58}, "vCPU_hours": 0.39, "longest_run": "Our DFT code, r²SCAN+rVV10 single point (36 atoms, 24 k-points, spin-polarised): 22 s on 16 vCPUs (Intel Xeon)"}, {"method": "SCAN", "program": "VASP 6.6.1", "values": {"volume": 11.4, "a": 5.825, "b": 7.457, "c": 9.895, "α": 83.64, "β": 76.83, "γ": 79.59}}], "hybrid functionals": [{"method": "B3LYP", "program": "our DFT code", "values": {"volume": 11.65, "a": 5.869, "b": 7.509, "c": 9.956, "α": 83.8, "β": 76.9, "γ": 79.64}, "vCPU_hours": 0.91, "longest_run": "Our DFT code, B3LYP relaxation (36 atoms, 12 k-points, 5 steps): 53 s on 16 vCPUs (Intel Xeon)"}, {"method": "HSE06", "program": "our DFT code", "values": {"volume": 11.42, "a": 5.828, "b": 7.46, "c": 9.901, "α": 83.62, "β": 76.82, "γ": 79.59}, "vCPU_hours": 0.84, "longest_run": "Our DFT code, HSE06 relaxation (36 atoms, 12 k-points, 4 steps): 38 s on 16 vCPUs (AMD EPYC)"}, {"method": "HSE06", "program": "VASP 6.6.1", "values": {"volume": 11.42, "a": 5.827, "b": 7.462, "c": 9.898, "α": 83.62, "β": 76.82, "γ": 79.59}}, {"method": "HSE06+D3", "program": "our DFT code", "values": {"volume": 11.02, "a": 5.757, "b": 7.369, "c": 9.792, "α": 83.47, "β": 76.77, "γ": 79.55}, "vCPU_hours": 0.71, "longest_run": "Our DFT code, HSE06+D3 relaxation (36 atoms, 12 k-points, 6 steps): 35 s on 16 vCPUs (AMD EPYC)"}, {"method": "HSEsol", "program": "our DFT code", "values": {"volume": 11.23, "a": 5.796, "b": 7.418, "c": 9.847, "α": 83.61, "β": 76.82, "γ": 79.58}, "vCPU_hours": 3.6, "longest_run": "Our DFT code, HSEsol relaxation (36 atoms, 12 k-points, 6 steps): 8.6 min on 16 vCPUs (AMD EPYC)"}, {"method": "PBE0", "program": "our DFT code", "values": {"volume": 11.42, "a": 5.827, "b": 7.46, "c": 9.9, "α": 83.62, "β": 76.82, "γ": 79.59}, "vCPU_hours": 1.1, "longest_run": "Our DFT code, PBE0 relaxation (36 atoms, 12 k-points, 4 steps): 74 s on 16 vCPUs (AMD EPYC)"}, {"method": "r²SCAN0", "program": "our DFT code", "values": {"volume": 11.3, "a": 5.807, "b": 7.434, "c": 9.866, "α": 83.62, "β": 76.83, "γ": 79.59}, "vCPU_hours": 0.86, "longest_run": "Our DFT code, r²SCAN0 relaxation (36 atoms, 12 k-points, 5 steps): 38 s on 16 vCPUs (AMD EPYC)"}, {"method": "r²SCANh", "program": "our DFT code", "values": {"volume": 11.41, "a": 5.825, "b": 7.457, "c": 9.896, "α": 83.63, "β": 76.83, "γ": 79.59}, "vCPU_hours": 1.2, "longest_run": "Our DFT code, r²SCANh relaxation (36 atoms, 12 k-points, 5 steps): 80 s on 16 vCPUs (AMD EPYC)"}]}, "without_a_value": [{"methods": ["revTPSS in VASP"], "why": "Our set-up doesn't run it."}, {"methods": ["r²SCAN-L in VASP"], "why": "Our set-up doesn't run it."}, {"methods": ["OFR2 in VASP"], "why": "Our set-up doesn't run it."}]}